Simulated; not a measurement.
{"formula": "Cs2Cu2PaSe4", "space_group": "C2/m", "property": "Bader charges", "method": {"name": "r²SCAN+rVV10, with Bader's analysis of the density", "program": "our DFT code", "known_error": "In our tests on over 100 crystals, our DFT code's and VASP's mean charges of an element differed by 0.01 e in the median, and by about 0.3 e at most, in perchlorates, where our DFT code's match a calculation with all the electrons."}, "notes": ["Sites are numbered by element in the order of the structure's list, and are given only where an element's atoms differ by 0.05 e or more.", "A Bader charge is not an oxidation state: in a salt it's usually smaller, and in an alloy it also counts how the atoms share the space.", "Our own script averages the atoms' charges, and gives any maximum of the density on a bond between two like atoms of a non-metal or metalloid to those atoms.", "The values leave out spin–orbit coupling.", "The remaining notes are on the crystal's structure and ground state.", "Few compounds of Pa have been made, so a missing competing phase is likelier than usual.", "A partly filled 5f shell has several states in r²SCAN, and a calculation can end in one that is up to 0.1 eV per atom above the lowest, with another gap and another ranking of the magnetic orders.", "r²SCAN puts the filled 5f levels of protactinium too high and the empty ones too low, so the real gap may be much wider than r²SCAN's.", "With spin–orbit coupling a gap in r²SCAN+rVV10 is usually too narrow, so it needn't be nearer the real one than the gap without.", "r²SCAN+rVV10 can choose the wrong magnetic order, or give one to a crystal that really has none."], "caution": "The crystal's structure or ground state is in some doubt; see the notes after the results.", "structure": {"cell": {"a": 15.107, "b": 4.172, "c": 8.346, "beta": 108.11}, "sites": [["Cs", "4i", 0.1406, 0, 0.5619], ["Cu", "4i", 0.3226, 0, 0.0153], ["Pa", "2a", 0, 0, 0], ["Se", "4i", 0.1968, 0, 0.1552], ["Se", "4i", 0.4783, 0, 0.2252]], "relaxed_in": "r²SCAN+rVV10", "starting_structure": "a calculated one from the Alexandria database"}, "values": {"mean_charges_e": {"Cs": 0.77, "Cu": 0.36, "Pa": 2.05, "Se": -1.08}, "charges_of_unlike_sites_e": {"Se1": -1.02, "Se2": -1.13}, "mean_basin_volumes_Å3": {"Cs": 35.9, "Cu": 14.6, "Pa": 21.1, "Se": 32.0}}, "ground_state": {"method": "r²SCAN+rVV10", "program": "our DFT code", "energy_above_hull_meV_per_atom": 0, "magnetic_order": "antiferromagnetic"}, "notes_on_the_results": {"notes": ["The remaining notes are on the crystal's structure and ground state.", "The ground state's moments on protactinium are the spins alone, without the orbital moments that spin–orbit coupling brings. The real moments on protactinium, and their order, may be quite different, or they may vanish.", "Against the structure on which the magnetic orders were first compared, the lowest one's relaxation strains the crystal by up to 2.4% and shifts atoms by up to 0.04 Å.", "The ground state's band edges weren't searched for again with spin–orbit coupling, so its gap with that may be too wide."]}, "run_times": {"this_property": ["Our DFT code, r²SCAN+rVV10 single point with Bader charges (18 atoms, 240 k-points, spin-polarised): 26 min on 32 vCPUs (Intel Xeon)."]}}